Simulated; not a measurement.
{"formula": "SrTeO3·H2O", "space_group": "P2_1/c", "property": "Seebeck coefficient against doping and temperature", "of": {"carriers": "electrons"}, "method": {"name": "Boltzmann equation at a constant relaxation time, on r²SCAN's bands with spin–orbit coupling and without rVV10", "program": "The DFT code and BoltzTraP2 26.3.1", "known_error": "In our only tests with gaps over 1 eV in r²SCAN, on three oxides and TiCoSb, whose gaps reach 2.2 eV, it fell short of all 14 measured coefficients, typically by a third."}, "notes": ["BoltzTraP2 interpolated the bands from 119 k-points that symmetry leaves distinct, and misses further points near the edges by about 1 meV.", "Each mass is that of one parabolic band with as many electrons and the same conductivity or Seebeck coefficient.", "The values without an axis are for grains of all orientations side by side. In so low a symmetry the axes are the conductivity's principal ones, which are found anew at each doping and temperature.", "While one sign of carrier conducts, the coefficient depends on how the relaxation time changes with energy, and not on its length. The second set of values has scattering in proportion to the density of states, which in doped crystals missed measurements by more, nearly always falling short, and sometimes had the wrong sign.", "The highest power factor is sought among the dopings of 10¹⁷ to 10²¹ per cm³ that give the coefficient the carriers' own sign, and leave the Fermi level within 0.5 eV of the gap.", "Doping only moves the Fermi level in the static crystal's bands, which is crude at 10²¹ per cm³. Phonon drag and polarons are left out, and whether the crystal can be so doped or so heated isn't calculated.", "The remaining notes are on the crystal's structure and ground state.", "The gap in r²SCAN+rVV10 is typically 20 to 30% too narrow, by our tests."], "structure": {"cell": {"a": 7.647, "b": 7.13, "c": 8.286, "beta": 107.27}, "sites": [["Sr", "4e", 0.1028, 0.143, 0.3361], ["H", "4e", 0.3039, 0.053, 0.709], ["H", "4e", 0.4913, 0.0817, 0.6688], ["Te", "4e", 0.2909, 0.6801, 0.5076], ["O", "4e", 0.0669, 0.6924, 0.9493], ["O", "4e", 0.2002, 0.0187, 0.8571], ["O", "4e", 0.2801, 0.5806, 0.7135], ["O", "4e", 0.357, 0.0832, 0.616]], "relaxed_in": "r²SCAN+rVV10", "starting_structure": "a calculated one from the Materials Project"}, "values": {"net_doping_per_cm3": [1e+18, 1e+19, 1e+20, 1e+21], "seebeck_coefficient_microvolt_per_K": {"300 K": [-586, -388, -202, -74], "600 K": [-686, -488, -294, -118], "900 K": [-732, -533, -336, -145]}, "seebeck_coefficient_with_scattering_by_density_of_states_microvolt_per_K": {"300 K": [-518, -322, -138, -17], "600 K": [-615, -417, -223, -60], "900 K": [-673, -475, -279, -101]}, "seebeck_coefficient_by_axis_microvolt_per_K": {"best conducting": {"300 K": [-582, -385, -198, -68], "600 K": [-676, -478, -283, -105], "900 K": [-719, -520, -323, -130]}, "second": {"300 K": [-581, -383, -196, -52], "600 K": [-668, -470, -274, -161], "900 K": [-774, -576, -378, -183]}, "third": {"300 K": [-605, -408, -224, -108], "600 K": [-730, -532, -338, -89], "900 K": [-707, -508, -310, -114]}}, "conductivity_over_relaxation_time_1e18_per_ohm_m_s": {"300 K": [0.013, 0.13, 1.3, 9.7], "600 K": [0.01, 0.1, 0.99, 7.8], "900 K": [0.0078, 0.077, 0.76, 6.3]}, "conductivity_over_relaxation_time_by_axis_1e18_per_ohm_m_s": {"best conducting": {"300 K": [0.019, 0.19, 1.8, 13], "600 K": [0.014, 0.14, 1.3, 10], "900 K": [0.0099, 0.098, 0.96, 7.6]}, "second": {"300 K": [0.014, 0.14, 1.3, 8.2], "600 K": [0.0096, 0.095, 0.91, 7.2], "900 K": [0.0068, 0.068, 0.68, 6.6]}, "third": {"300 K": [0.0074, 0.074, 0.73, 7.8], "600 K": [0.0073, 0.073, 0.73, 6.3], "900 K": [0.0066, 0.066, 0.63, 4.7]}}, "fermi_level_above_the_conduction_band_bottom_eV": {"300 K": [-0.11, -0.05, 0.02, 0.14], "600 K": [-0.29, -0.17, -0.05, 0.11], "900 K": [-0.5, -0.32, -0.13, 0.07]}, "conductivity_mass_in_electron_masses": {"300 K": [2.1, 2.1, 2.2, 2.9], "600 K": [2.8, 2.8, 2.9, 3.6], "900 K": [3.6, 3.6, 3.7, 4.5]}, "seebeck_mass_in_electron_masses": {"300 K": [2.0, 2.0, 2.1, 2.6], "600 K": [2.2, 2.2, 2.2, 2.2], "900 K": [2.1, 2.1, 2.1, 1.9]}, "highest_power_factor_over_relaxation_time_1e10_W_per_m_K2_s": {"300 K": 6.0, "600 K": 12, "900 K": 14}, "doping_at_that_power_factor_per_cm3": {"300 K": 4e+20, "600 K": 5e+20, "900 K": 6e+20}, "seebeck_coefficient_at_that_power_factor_microvolt_per_K": {"300 K": -119, "600 K": -168, "900 K": -185}, "gap_of_these_bands_eV": 4.29}, "ground_state": {"method": "r²SCAN+rVV10", "program": "dft", "energy_above_hull_meV_per_atom": 0, "magnetic_order": "none"}, "notes_on_the_results": {"notes": ["The bands have a gap of 4.29 eV, against a gap of 4.32 eV without spin–orbit coupling.", "Within 0.3 eV of their bottom, the conduction bands have minima at Γ (one valley)."]}, "run_times": {"this_property": ["r²SCAN single point (32 atoms, 24 k-points): 17 s on 4 vCPUs (AMD EPYC).", "r²SCAN single point (32 atoms, 90 k-points): 13 s on 16 vCPUs (AMD EPYC).", "r²SCAN single point with band energies (32 atoms, 24 k-points, bands at 73 k-points): 19 s on 16 vCPUs (AMD EPYC).", "r²SCAN single point with band energies (32 atoms, 24 k-points, bands at 5 k-points): 23 s on 4 vCPUs (AMD EPYC).", "r²SCAN+SOC single point with band energies, 2 runs (32 atoms, 24 k-points): 49 s (bands at 32 k-points) and 1.9 min (bands at 115 k-points) on 16 vCPUs (Intel Xeon).", "BoltzTraP2, band interpolation and Boltzmann transport (32 atoms, 20 bands, 119 irreducible k-points): 5 s on 4 vCPUs (AMD EPYC).", "BoltzTraP2, band interpolation and search for valleys (32 atoms, 20 bands, 119 irreducible k-points): 2 s on 4 vCPUs (AMD EPYC).", "Together these used 55 vCPU-minutes."]}}